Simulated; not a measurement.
{"formula": "Na2BeB2O5", "space_group": "C2/c", "property": "point defect", "of": {"defect": "Be on B's site"}, "method": {"name": "r²SCAN supercell at one k-point, searched from several starting structures in PBEsol, corrected for its size, and set against HSE06's band edges", "program": "VASP 6.6.1, with our DFT code for the band edges and the permittivity, and pydefect 0.10.1 for the correction", "known_error": "This sort of defect wasn't checked systematically, but donors' levels deeper than 0.1 eV were 0.4 eV from measured ones on average, and anion vacancies' 0.6 eV, and localised holes were up to 0.8 eV too deep; formation energies were 0.5 eV off for Schottky and Frenkel pairs, nearly all in halides, and a like calculation of neutral oxygen vacancies was 0.8 eV off."}, "notes": ["Charges from +1 to −1 were calculated, in a supercell of 80 atoms whose images lie 9.7 Å apart. There, at one mean-value k-point, away from Γ, VASP relaxed seven defect structures with PBEsol, and then, with r²SCAN, the best at each charge that the defect held. A relaxation stops, often at its first step in the second functional, once it is predicted to gain under 4 meV more in the first or 8 meV in the second, and that gain is counted. One that runs out of steps may have up to 50 meV left. The size correction (after Kumagai and Oba) uses a static permittivity of 4.6 to 6.1 by axis.", "The remaining notes are on the crystal's structure and ground state.", "The gap in r²SCAN is typically 20 to 30% too narrow, by our tests."], "caution": "Some of these results are doubtful; see the notes after them.", "structure": {"cell": {"a": 5.782, "b": 8.143, "c": 8.868, "beta": 100.28}, "sites": [["Na", "8f", 0.0148, 0.1948, 0.0749], ["Be", "4e", 0, 0.7904, 0.25], ["B", "8f", 0.1652, 0.4928, 0.6768], ["O", "4e", 0, 0.4267, 0.25], ["O", "8f", 0.1559, 0.3277, 0.6588], ["O", "8f", 0.1697, 0.0888, 0.8722]], "relaxed_in": "r²SCAN", "starting_structure": "a measured one from the Crystallography Open Database"}, "values": {"host_band_gap_eV": 6.76, "stable_charges": [0, -1], "further_charges_may_be_stable": true, "transition_levels": [{"charges": "0/-1", "above_valence_band_eV": 2.87, "below_conduction_band_eV": 3.89, "kind": "hole localised at the defect"}], "formation_energy_with_fermi_level_at_valence_band_top_eV": {"0": 1.34, "-1": 4.21}, "formation_energy_with_fermi_level_in_mid_gap_eV": 0.83, "growth_for_these_energies": {"favours_the_defect": "most", "chemical_potentials_from_elements_at_0_K_eV": {"Be": -4.86, "B": -5.53}, "in_equilibrium_with": ["O₂ gas at 1000 K and 1 bar", "solid BeO from the Materials Project", "solid Na₄B₂O₅ from the Materials Project"]}, "opposite_growth": {"chemical_potentials_from_elements_at_0_K_eV": {"Be": -1.72, "B": -0.15}, "in_equilibrium_with": ["solid NaBO₂ from the Materials Project", "solid B₆O from the Materials Project", "solid Na₂B₄O₇ from the Materials Project"], "adds_to_formation_energy_eV": 2.25}, "unpaired_electrons": {"0": 1, "-1": 0}, "capture_of_a_carrier": {"charge_before": 0, "captures": "electron", "zero_phonon_line_eV": 3.89, "relaxation_energy_eV": 1.66, "mean_phonon_energy_meV": 86, "huang_rhys_factor": 19.4, "classical_barrier_to_nonradiative_capture_eV": 0.75, "emission_peak_if_radiative_eV": 2.23, "emission_width_at_300_K_eV": 0.92}}, "ground_state": {"method": "r²SCAN", "program": "our DFT code", "energy_above_hull_meV_per_atom": 0, "magnetic_order": "none"}, "notes_on_the_results": {"notes": ["Aligned by the mean electrostatic potential, HSE06's valence-band top lies 0.84 eV below r²SCAN's, and its conduction-band bottom 0.29 eV above r²SCAN's, whose gap is 5.63 eV with the supercell's settings. Unless it is said below, a deep level stays put while those edges move, so its depth changes by that edge's shift.", "At the level (0/−1) the hole is localised on a single O (one with 2 Be and 3 Na neighbours). Its energy is taken from the orbital that it empties, in the distorted cell with that orbital filled, since r²SCAN would spread it out, and moves with the valence-band top from r²SCAN to HSE06. It isn't known whether the defect can turn positive, since no starting structure put a second hole into the first one's distortion.", "At a charge of −1, it has 3 O at 1.49 to 1.55 Å, where B had 3 O at 1.35 to 1.41 Å. At a charge of 0 the defect has the localised hole. 68% of its orbital is on one O, with 20% on another O nearby. The first O's 2 bonds to Be, of 1.49 to 1.55 Å, lengthen by between 0.03 and 0.08 Å, and its 3 bonds to Na, of 2.24 to 2.59 Å, lengthen by between 0.12 and 0.24 Å. Farther out, one O at 2.62 Å moves most, by 0.41 Å.", "At a charge of 0 the defect can capture an electron from the conduction-band bottom, which frees 3.89 eV. The atoms then move, by 3.1 amu^½ Å in mass-weighted distance, and give 1.66 eV to phonons, so the emission peaks at 2.23 eV. Of that relaxation, 0.48 eV is the correction for the cell's size, mostly for the ions' polarisation beyond it. The motion and its forces are only those within the cell. By the forces that set off that motion, the phonons' mean energy is 86 meV, and so the Huang–Rhys factor is 19. That makes the band 0.89 eV wide at half its height in the cold, and 0.92 eV at 300 K. The two states' parabolas cross 0.75 eV up, which is the classical barrier to capture without light. Any error in HSE06's gap passes into these energies. Stiff modes rule the phonons' mean energy, so the Huang–Rhys factor is a lower bound. The electron is taken from its band's edge, though by this method it first traps itself in this crystal, by 0.39 eV, which would lower the zero-phonon line by as much. In our tests in GaN, this method's emission peaks were 0.15 to 0.9 eV too low.", "These further numbers aren't settled. A state at a charge of +1 isn't counted, since this method can't put a further, loosely held hole on the same footing as the trapped first one. If it is counted, then by r²SCAN's own states, at +1, 0 and −1, without the trapped one, (+1/0) lies 0.35 eV above the valence-band top.", "By this method a hole also traps itself in the perfect crystal, by 1.08 eV, so no more than the rest of its depth binds it to the defect.", "O₂ is taken as no richer than at 1000 K and 1 bar, and all else is at 0 K. With the Fermi level less than 2.55 eV below the conduction-band bottom its energy is below zero, so it would form until it had pushed the Fermi level back.", "Only the nearest neighbours are listed, so longer bonds may be left out. HSE06 often makes so wide a gap too narrow, by a few tenths of an eV or, in the widest, by over 2 eV, so levels may lie further from one edge or both than is given, and one just inside the true gap may be missed. The edges' error also passes into the formation energies of charged states, and of those with a shallow or localised carrier."]}, "run_times": {"this_property": ["Our DFT code, r²SCAN single point (20 atoms, 42 k-points): 16 s on 4 vCPUs (Intel Xeon).", "Our DFT code, HSE06 single point with band energies (20 atoms, 30 k-points, bands at 2 k-points): 78 s on 16 vCPUs (Intel Xeon).", "Our DFT code, r²SCAN single point with band energies (20 atoms, 108 k-points, bands at 4 k-points): 22 s on 4 vCPUs (Intel Xeon).", "Our DFT code, r²SCAN DFPT Γ-point phonons, permittivity and Born charges with their ground state (20 atoms, 42 k-points, further k-points of its own for the field's response): 41 s on 16 vCPUs (Intel Xeon).", "pydefect, finite-size charge corrections, 15 runs: 1 to 3 s each on 4 vCPUs (AMD EPYC), summing to 29 s.", "Its runs, timed or not, include those on the perfect crystal, and any on an element, but not those behind its hull of competing phases."]}}